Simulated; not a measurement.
{"formula": "CdZn3Se4", "space_group": "P-4m2", "property": "point defect", "of": {"defect": "Li on Zn's site", "site": ["Zn", "2f", 0.5, 0.5, 0.2616]}, "method": {"name": "r²SCAN+rVV10 supercell at one k-point, searched from several starting structures in PBEsol, corrected for its size, and set against HSE06's band edges", "program": "VASP 6.6.1, with our DFT code for the band edges and the permittivity, and pydefect 0.10.1 for the correction", "known_error": "Twenty-four acceptors' levels were 0.26 eV from measured ones on average, and mostly too deep; formation energies were 0.5 eV off for Schottky and Frenkel pairs, nearly all in halides, and a like calculation of neutral oxygen vacancies was 0.8 eV off."}, "notes": ["Only the nearest neighbours are listed, so longer bonds may be left out.", "The remaining notes are on the crystal's structure and ground state.", "The gap in r²SCAN+rVV10 is typically 20 to 30% too narrow, by our tests."], "values": {"host_band_gap_eV": 2.11, "stable_charges": [0, -1], "transition_levels": [{"charges": "0/-1", "above_valence_band_eV": 0.1, "below_conduction_band_eV": 2.01, "kind": "shallow acceptor"}], "formation_energy_with_fermi_level_at_valence_band_top_eV": {"+1": 1.4, "0": 1.01, "-1": 1.11}, "formation_energy_with_fermi_level_in_mid_gap_eV": 0.05, "growth_for_these_energies": {"favours_the_defect": "most", "chemical_potentials_from_elements_at_0_K_eV": {"Li": -2.13, "Zn": -1.66}, "in_equilibrium_with": ["the phases into which the crystal would decompose, in its place", "elemental Se", "solid CdSe from the Materials Project", "solid Li₂Se from the Materials Project"]}}, "structure": {"cell": {"a": 4.051, "c": 11.604}, "sites": [["Cd", "1a", 0, 0, 0], ["Zn", "1d", 0, 0, 0.5], ["Zn", "2f", 0.5, 0.5, 0.2616], ["Se", "2g", 0, 0.5, 0.1432], ["Se", "2g", 0, 0.5, 0.6192]], "relaxed_in": "r²SCAN+rVV10", "starting_structure": "a calculated one from the Alexandria database"}, "ground_state": {"method": "r²SCAN+rVV10", "program": "our DFT code", "energy_above_hull_meV_per_atom": 10, "magnetic_order": "none"}, "notes_on_the_results": {"notes": ["Charges from +1 to −1 were calculated, in a supercell of 64 atoms whose images lie 11.5 Å apart. There, at one mean-value k-point, away from Γ, VASP relaxed eight defect structures with PBEsol, and then, with r²SCAN+rVV10, the best at each charge that the defect held. A relaxation stops, often at its first step in the second functional, once it is predicted to gain under 4 meV more in the first or 8 meV in the second, and that gain is counted. One that runs out of steps may have up to 50 meV left. The size correction (after Kumagai and Oba) uses a static permittivity of 9.5 to 9.6 by axis. Of two sites it is on the one that is lowest at a charge of −1, by 0.02 eV in PBEsol. Its other charges were started only there, and on another site its levels may differ.", "Aligned by the mean electrostatic potential, HSE06's valence-band top lies 0.31 eV below r²SCAN+rVV10's, and its conduction-band bottom 0.26 eV above r²SCAN+rVV10's, whose gap is 1.54 eV with the supercell's settings. Unless it is said below, a deep level stays put while those edges move, so its depth changes by that edge's shift.", "The level (0/−1) is shallow: no deeper state of its hole was found by a search that began in PBEsol, and a hydrogen-like model with a calculated band mass of 0.65 free-electron masses binds it by roughly 0.096 eV. No positive state was found to be stable in the gap (though the crossing (+1/−1) lies only 0.15 eV inside the valence band).", "At a charge of −1, it has 4 Se at 2.47 Å, where Zn had 4 Se at 2.45 Å.", "At a charge of +1 it or the atoms near it can rearrange, but the best such structure that was found misses being stable by 0.39 eV where it comes nearest: it has 4 Se at 2.36 to 2.52 Å, where Zn had 4 Se at 2.45 Å, and lies 0.6 Å off the site, and 2 Se atoms have moved 0.8 to 0.9 Å off their sites.", "These energies put the crystal 10 meV per atom above its competing phases of other formulas, which is within the functional's error, so it is taken as level with them, which narrows the chemical potentials' range or fixes them.", "With the Fermi level less than 1.00 eV below the conduction-band bottom its energy is below zero, so it would form until it had pushed the Fermi level back."]}, "run_times": {"this_property": ["Our DFT code, r²SCAN single point, 2 runs (8 atoms): 9 s (50 k-points) and 14 s (196 k-points) on 4 vCPUs (AMD EPYC).", "Our DFT code, r²SCAN single point with band energies, 3 runs (8 atoms): from 7 s (50 k-points, bands at 3 k-points) to 16 s (50 k-points, bands at 58 k-points) on 4 vCPUs (AMD EPYC), summing to 33 s.", "Our DFT code, HSE06 single point (8 atoms, 50 k-points): 25 s on 16 vCPUs (AMD EPYC).", "Our DFT code, r²SCAN DFPT Γ-point phonons, permittivity and Born charges with their ground state (8 atoms, 100 k-points, 324-point k-mesh for the density and further k-points of its own for the field's response): 54 s on 16 vCPUs (AMD EPYC).", "pydefect, finite-size charge corrections, 7 runs: 2 to 3 s each on 4 vCPUs (AMD EPYC), summing to 19 s.", "Its runs, timed or not, include those on the perfect crystal, and any on an element, but not those behind its hull of competing phases."]}}